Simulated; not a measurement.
{"material": "amorphous SiO₂/largely crystalline HfO₂ with an oxide layer of 50% Pa and 50% Ta, at 3.6×10¹⁴ cations/cm²", "family": "thinner and thicker dipole layers between amorphous silica and largely crystalline hafnia", "design": {"dopant": "Ta", "codopant": "Pa", "share": 50, "cations": 4}, "added_cations_1e14_per_cm2": {"Pa": 1.81, "Ta": 1.81}, "method": "Learned potentials made this structure. NEP89 quenched the two films, and PET-MAD relaxed them, and then, with every mass set to 25 u, melted the middle of the stack at 5000 K, held it at 3200 K for 4.5 ps, cooled it to 1400 K in 9 ps and then to 100 K, and relaxed it. r²SCAN at 500 eV (PAW, Γ point, dipole correction) then relaxed it for up to 12 steps, towards 0.12 eV/Å. Atoms tagged 0 stayed where the potentials put them, and those tagged 2 moved as one body. The undoped stacks' and crystalline oxides' values were calculated beforehand in the DFT code, with the same PAW files. A threshold shift is the vacuum step of a blank, which is the same stack with a layer of HfO₂, less this stack's. The blank's layer has as many cations as this one. What HSE06 adds to the blank is taken from a blank with eight. No cell was tested for whether bonds still join the silica to the hafnia.", "check_against_measurements": "At this dose the method failed its check. With La, Al and Y, mean shifts from the blank were 0.165 V off, where predicting no shift gives 0.166, though the three came out in the measured order. From the stack with no layer, which wasn't the check's zero, they were 0.05 V off. The measured values were interpolated or scaled from other doses, and the other elements and quantities are unchecked at this one. No measured shift was compared for Pa. Measured with Ta alone, in other stacks: about +0.1 V from a cap of unknown dose (Sato et al., VLSI Symposium 2008).", "limits": "There is no silicon channel, gate metal or fixed charge, and the layer was put at the interface by hand. The potentials have no explicit long-range electrostatics. PET-MAD's energies favour large dipoles more than r²SCAN's do, so it probably exaggerates differences between layers. The slab's free faces can set its gap. The melt's height is fixed by an assumed volume for each oxide, which the added thickness mostly repeats.", "note": "This is one small glass. Its step scatters from glass to glass by 0.6 to 1.2 V, depending on the layer, so only the mean of many is a prediction. A state's shares are as the DFT code divides it among the atoms, and another division would give other shares.", "zero_of_the_shifts": "The blank only adds HfO₂ to HfO₂, which should shift nothing, yet its vacuum step lies 0.21 ± 0.05 V from that of the stack with no layer, for an unknown cause. So the zero of these shifts is unsure by about that much, and those from the blank were mostly more negative than the measured ones.", "threshold_shift_of_all_cells_V": {"mean": -0.216, "standard_error": 0.064, "cells": 125, "mean_from_the_stack_with_no_layer": -0.003}, "r2SCAN": {"vacuum_step_hafnia_less_silica_eV": -1.419, "slab_gap_eV": 2.781, "highest_filled_state_shares": {"O": 0.96, "Si": 0.0, "Hf": 0.04, "Ta": 0.0, "Pa": 0.0}, "lowest_empty_state_shares": {"O": 0.08, "Si": 0.0, "Hf": 0.0, "Ta": 0.0, "Pa": 0.91}, "threshold_shift_V": 0.022, "largest_force_left_eV_per_angstrom": 0.06, "dopants": {"Pa": {"effective_coordination_number": 5.27, "oxygen_bond_angstrom": 2.182, "share_of_its_oxygens_on_Si": 0.64, "share_of_its_oxygens_on_Hf": 0.27}, "Ta": {"effective_coordination_number": 4.38, "oxygen_bond_angstrom": 1.889, "share_of_its_oxygens_on_Si": 0.44, "share_of_its_oxygens_on_Hf": 0.56}}, "Si_O_Si_bridges": 40, "oxygens_on_one_Si": 16, "O_O_bonds": 0}, "structure_from_the_learned_potentials": {"cell_angstrom": [10.5, 10.5, 28.0], "elements": "O Si Si Si O O O Si O O O Si Si O Si O Si Si Si O Si O O Si O O O Si Si O O O O O Si O O Si O O Si O O O O Si O O Si O O O O Si O Si O O O Si Si O O Si O O O O O O O O O O O O O O O Hf O O O Hf O O O Hf O O Hf O Hf O O O O Hf O O O Hf O O Hf O O Hf Hf Hf O O O Hf O Hf O O O O O Hf Hf Hf Hf O O O Hf Hf O O Hf O O O Hf Hf Hf O Hf O O O Ta O Ta O Pa O O O Pa O O O O O", "tags": "00111100000110111001000110100110001110100111110011010100111110001101111012212111111212121221211121122221122121122121221212122111122212221121222111111111111111", "positions_angstrom": [[3.377, 3.662, 5.793], [4.443, 4.417, 6.777], [6.937, 6.324, 9.05], [5.049, 2.068, 11.314], [8.025, 7.455, 13.099], [1.875, 5.457, 16.676], [4.053, 10.207, 8.242], [3.452, 9.07, 7.239], [10.32, 10.194, 5.607], [0.429, 7.787, 6.89], [9.6, 4.135, 7.104], [3.434, 10.049, 11.867], [5.077, 10.333, 9.442], [0.727, 4.237, 5.149], [5.97, 2.848, 18.536], [5.254, 1.371, 9.88], [1.099, 8.282, 11.186], [1.226, 7.245, 8.238], [0.24, 4.218, 8.223], [5.952, 2.351, 16.965], [5.361, 7.169, 6.721], [0.87, 9.965, 8.062], [9.397, 2.346, 5.116], [8.482, 7.819, 11.58], [0.476, 1.252, 10.037], [4.699, 8.564, 6.335], [6.291, 2.232, 12.297], [9.644, 3.925, 5.518], [10.428, 0.563, 8.737], [2.206, 7.298, 11.838], [9.175, 10.046, 9.029], [4.219, 6.012, 6.654], [7.773, 5.666, 7.749], [6.551, 6.678, 5.729], [0.346, 5.185, 13.538], [3.766, 1.216, 12.034], [10.322, 3.706, 9.698], [0.819, 9.331, 6.561], [1.704, 2.878, 11.539], [2.749, 7.837, 8.076], [1.814, 3.294, 5.996], [7.926, 6.922, 10.255], [4.437, 3.502, 10.966], [9.258, 4.848, 13.751], [5.335, 1.435, 19.203], [2.31, 5.695, 11.689], [6.019, 4.172, 6.384], [0.948, 5.666, 8.334], [7.859, 10.225, 9.894], [6.555, 9.836, 9.038], [9.992, 1.498, 7.483], [0.64, 6.593, 14.225], [1.41, 1.772, 5.586], [4.387, 4.603, 9.787], [2.364, 9.515, 6.111], [7.235, 5.285, 6.239], [3.036, 4.905, 12.872], [0.707, 5.246, 11.945], [0.806, 7.875, 9.656], [0.244, 2.634, 10.87], [5.144, 9.722, 14.289], [4.112, 3.984, 8.302], [5.928, 7.349, 8.249], [10.37, 1.303, 5.902], [5.864, 5.312, 9.767], [9.686, 2.398, 12.064], [1.483, 3.366, 7.594], [7.864, 9.304, 11.259], [4.424, 9.542, 10.689], [7.892, 1.173, 10.552], [3.088, 5.48, 10.26], [8.346, 4.826, 5.123], [6.718, 4.475, 15.285], [3.336, 5.372, 21.067], [10.334, 0.121, 21.064], [8.506, 1.064, 19.068], [6.834, 7.9, 20.876], [1.922, 3.773, 18.506], [7.715, 9.876, 16.569], [3.136, 5.472, 18.404], [4.369, 0.057, 15.409], [1.49, 1.319, 19.371], [1.181, 9.229, 18.765], [10.335, 3.898, 22.452], [3.149, 7.594, 17.641], [8.583, 2.605, 22.824], [4.551, 3.735, 18.706], [1.585, 1.235, 21.346], [1.978, 1.491, 14.186], [5.084, 7.857, 22.832], [3.336, 3.897, 22.449], [3.227, 0.253, 17.858], [5.086, 1.234, 21.346], [4.58, 5.42, 16.763], [1.536, 6.474, 19.264], [5.906, 8.426, 14.99], [3.333, 2.646, 20.863], [7.246, 10.01, 18.464], [4.294, 3.033, 14.103], [1.589, 5.045, 22.883], [3.335, 0.119, 21.06], [8.585, 6.49, 21.364], [1.584, 2.604, 22.817], [5.019, 6.358, 19.219], [1.135, 3.573, 16.609], [8.585, 10.301, 22.88], [10.336, 5.374, 21.071], [4.944, 3.63, 15.848], [10.334, 9.154, 22.459], [2.462, 0.502, 15.864], [1.546, 9.338, 15.661], [5.085, 2.603, 22.818], [10.327, 2.65, 20.865], [4.951, 7.452, 16.533], [5.085, 5.044, 22.882], [10.344, 7.58, 18.649], [10.326, 7.901, 20.877], [8.582, 7.858, 22.838], [10.191, 7.562, 16.687], [6.834, 2.648, 20.864], [3.568, 7.337, 15.141], [8.584, 1.238, 21.349], [6.901, 5.885, 18.597], [5.087, 6.486, 21.36], [6.836, 3.897, 22.452], [9.03, 9.173, 18.742], [5.343, 9.027, 18.282], [8.322, 2.132, 14.648], [3.33, 9.072, 18.916], [3.335, 9.153, 22.455], [6.837, 5.373, 21.068], [1.586, 10.3, 22.877], [10.428, 0.393, 18.546], [5.084, 10.3, 22.878], [1.582, 7.858, 22.83], [8.587, 5.046, 22.884], [1.692, 7.36, 15.704], [3.196, 2.153, 18.657], [6.835, 9.152, 22.458], [6.954, 6.912, 16.905], [1.585, 6.487, 21.36], [6.836, 0.12, 21.064], [3.333, 7.898, 20.875], [8.675, 6.472, 19.236], [2.622, 2.952, 13.218], [1.144, 3.924, 14.341], [8.442, 3.878, 15.131], [3.094, 2.636, 16.549], [8.063, 1.06, 12.73], [9.145, 9.914, 13.998], [9.654, 4.007, 16.547], [7.149, 3.95, 18.514], [8.244, 8.502, 15.038], [3.996, 9.35, 13.193], [10.087, 8.112, 11.756], [6.476, 10.378, 13.629], [0.658, 1.44, 16.937], [1.871, 9.717, 11.503]]}, "structure_after_r2SCAN": {"cell_angstrom": [10.5, 10.5, 28.0], "elements": "O Si Si Si O O O Si O O O Si Si O Si O Si Si Si O Si O O Si O O O Si Si O O O O O Si O O Si O O Si O O O O Si O O Si O O O O Si O Si O O O Si Si O O Si O O O O O O O O O O O O O O O Hf O O O Hf O O O Hf O O Hf O Hf O O O O Hf O O O Hf O O Hf O O Hf Hf Hf O O O Hf O Hf O O O O O Hf Hf Hf Hf O O O Hf Hf O O Hf O O O Hf Hf Hf O Hf O O O Ta O Ta O Pa O O O Pa O O O O O", "tags": "00111100000110111001000110100110001110100111110011010100111110001101111012212111111212121221211121122221122121122121221212122111122212221121222111111111111111", "positions_angstrom": [[3.377, 3.662, 5.793], [4.443, 4.417, 6.777], [6.928, 6.324, 9.043], [4.948, 2.075, 11.303], [7.867, 7.537, 13.082], [1.533, 5.584, 16.59], [4.053, 10.207, 8.242], [3.452, 9.07, 7.239], [10.32, 10.194, 5.607], [0.429, 7.787, 6.89], [9.6, 4.135, 7.104], [3.329, 10.087, 11.799], [5.056, 10.354, 9.444], [0.727, 4.237, 5.149], [5.656, 2.962, 18.511], [5.195, 1.398, 9.867], [1.019, 8.295, 11.163], [1.226, 7.245, 8.238], [0.24, 4.218, 8.223], [5.662, 2.467, 16.926], [5.361, 7.169, 6.721], [0.87, 9.965, 8.062], [9.397, 2.346, 5.116], [8.4, 7.866, 11.582], [0.468, 1.261, 10.031], [4.699, 8.564, 6.335], [6.187, 2.126, 12.308], [9.644, 3.925, 5.518], [10.428, 0.563, 8.737], [2.14, 7.337, 11.825], [9.163, 10.065, 9.04], [4.219, 6.012, 6.654], [7.773, 5.666, 7.749], [6.551, 6.678, 5.729], [0.146, 5.247, 13.413], [3.632, 1.245, 11.959], [10.254, 3.703, 9.675], [0.819, 9.331, 6.561], [1.663, 2.96, 11.444], [2.749, 7.837, 8.076], [1.814, 3.294, 5.996], [7.872, 6.97, 10.256], [4.42, 3.542, 10.982], [9.052, 4.877, 13.531], [4.99, 1.517, 19.099], [2.249, 5.737, 11.661], [6.019, 4.172, 6.384], [0.948, 5.666, 8.334], [7.839, 10.277, 9.88], [6.536, 9.868, 9.04], [9.992, 1.498, 7.483], [0.378, 6.647, 14.132], [1.41, 1.772, 5.586], [4.372, 4.626, 9.783], [2.364, 9.515, 6.111], [7.235, 5.285, 6.239], [2.922, 4.954, 12.881], [0.628, 5.308, 11.857], [0.752, 7.87, 9.639], [0.187, 2.642, 10.842], [4.965, 9.807, 14.256], [4.112, 3.984, 8.302], [5.928, 7.349, 8.249], [10.37, 1.303, 5.902], [5.856, 5.316, 9.762], [9.661, 2.383, 12.057], [1.483, 3.366, 7.594], [7.829, 9.378, 11.262], [4.382, 9.566, 10.683], [7.864, 1.222, 10.547], [3.082, 5.515, 10.263], [8.346, 4.826, 5.123], [6.437, 4.578, 15.153], [2.937, 5.502, 20.945], [9.936, 0.251, 20.942], [8.116, 1.221, 18.959], [6.435, 8.03, 20.754], [1.583, 3.886, 18.393], [7.339, 10.011, 16.497], [2.762, 5.594, 18.316], [4.14, 0.152, 15.341], [1.117, 1.441, 19.248], [0.783, 9.368, 18.625], [9.936, 4.028, 22.33], [2.783, 7.715, 17.515], [8.185, 2.735, 22.702], [4.227, 3.837, 18.662], [1.186, 1.365, 21.224], [1.721, 1.568, 14.081], [4.685, 7.987, 22.71], [2.937, 4.027, 22.327], [2.874, 0.374, 17.766], [4.688, 1.364, 21.224], [4.261, 5.496, 16.694], [1.146, 6.623, 19.138], [5.62, 8.464, 14.956], [2.935, 2.776, 20.741], [6.838, 10.173, 18.377], [4.13, 3.0, 14.041], [1.19, 5.175, 22.761], [2.936, 0.249, 20.939], [8.186, 6.62, 21.242], [1.185, 2.734, 22.695], [4.624, 6.5, 19.104], [0.819, 3.688, 16.483], [8.186, 10.431, 22.758], [9.937, 5.504, 20.949], [4.689, 3.716, 15.779], [9.935, 9.284, 22.337], [2.216, 0.602, 15.762], [1.31, 9.445, 15.565], [4.686, 2.733, 22.696], [9.929, 2.78, 20.743], [4.603, 7.526, 16.453], [4.687, 5.174, 22.76], [9.934, 7.739, 18.53], [9.927, 8.031, 20.756], [8.183, 7.988, 22.716], [9.77, 7.751, 16.541], [6.435, 2.778, 20.742], [3.254, 7.39, 15.036], [8.185, 1.368, 21.227], [6.521, 6.002, 18.527], [4.688, 6.616, 21.238], [6.438, 4.027, 22.33], [8.627, 9.319, 18.657], [4.96, 9.153, 18.206], [8.126, 2.247, 14.536], [2.942, 9.181, 18.809], [2.936, 9.283, 22.334], [6.438, 5.503, 20.946], [1.187, 10.43, 22.755], [10.052, 0.548, 18.424], [4.685, 10.43, 22.756], [1.183, 7.988, 22.708], [8.188, 5.176, 22.762], [1.398, 7.463, 15.604], [2.841, 2.274, 18.554], [6.436, 9.282, 22.336], [6.62, 7.028, 16.841], [1.186, 6.617, 21.238], [6.437, 0.25, 20.942], [2.934, 8.028, 20.753], [8.299, 6.606, 19.125], [2.457, 3.02, 13.17], [0.94, 4.002, 14.249], [8.175, 4.014, 14.952], [2.786, 2.759, 16.443], [7.998, 1.066, 12.705], [8.958, 9.977, 14.011], [9.351, 4.186, 16.376], [6.824, 4.082, 18.449], [7.927, 8.608, 15.035], [3.854, 9.414, 13.145], [10.009, 8.132, 11.738], [6.392, 10.35, 13.679], [0.335, 1.576, 16.818], [1.775, 9.745, 11.435]]}, "run_times": ["melt and quench of 2 cells with the learned potential PET-MAD, 64 runs (158 atoms): 1,996 to 6,061 s each on 4 vCPUs (AMD EPYC, Intel Xeon).", "r²SCAN relaxation, 128 runs (158 atoms): 222 to 3,724 s each on 16 vCPUs (AMD EPYC, Intel Xeon).", "HSE06 single point, 4 runs (158 atoms): 370 to 707 s each on 16 vCPUs (AMD EPYC, Intel Xeon)."]}